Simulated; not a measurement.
{"formula": "Ti3Ir2Sn3", "space_group": "P-62m", "property": "Bader charges", "method": {"name": "r²SCAN, with Bader's analysis of the density", "program": "our DFT code", "known_error": "In our tests on over 100 crystals, our DFT code's and VASP's mean charges of an element differed by 0.01 e in the median, and by about 0.3 e at most, in perchlorates, where our DFT code's match a calculation with all the electrons."}, "notes": ["A Bader charge is not an oxidation state: in a salt it's usually smaller, and in an alloy it also counts how the atoms share the space.", "Our own script averages the atoms' charges, and gives any maximum of the density on a bond between two like atoms of a non-metal or metalloid to those atoms.", "Electrons between the atoms, as in an electride, count as an atom's unless the density has a maximum there.", "The values leave out spin–orbit coupling."], "caution": "The crystal's structure or ground state is in some doubt; see the notes after the results.", "structure": {"cell": {"a": 7.441, "c": 2.976}, "sites": [["Ti", "3f", 0.3869, 0, 0], ["Ir", "2d", "1/3", "2/3", 0.5], ["Sn", "3g", 0.7434, 0, 0.5]], "relaxed_in": "r²SCAN", "starting_structure": "a calculated one from the Alexandria database"}, "values": {"mean_charges_e": {"Ti": 1.38, "Ir": -1.64, "Sn": -0.29}, "mean_basin_volumes_Å3": {"Ti": 10.4, "Ir": 22.4, "Sn": 22.3}}, "ground_state": {"method": "r²SCAN", "program": "our DFT code", "energy_above_hull_meV_per_atom": 79, "magnetic_order": "ferrimagnetic", "kind_of_order_is_decided_in_this_method": false}, "notes_on_the_results": {"notes": ["The remaining notes are on the crystal's structure and ground state.", "The magnetic order is undecided, since most of the net moment is that of Ti spins, alone or in chains or layers, on which the other spins' couplings largely cancel, and no order was obtained that differs only in that these alternate. DFT often gives a metal weak moments that the real one lacks, so this one's may not be real."]}, "run_times": {"this_property": ["Our DFT code, r²SCAN single point with Bader charges (8 atoms, 833 k-points, spin-polarised): 53 s on 16 vCPUs (AMD EPYC)."]}}